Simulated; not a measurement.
{"formula": "TiRuOsGe", "space_group": "F-43m", "property": "band gap", "method": {"name": "HSE06, without phonons or spin–orbit coupling, but for the values that name the coupling", "program": "our DFT code", "known_error": "In our tests on 13 compounds of Ru, Rh or Os without moments, to which it gave under 2.3 eV, HSE06's gap was always wider than the measured one, by 0.35 eV on average."}, "notes": ["The change that spin–orbit coupling makes to the gap is from HSE06 made self-consistent with it."], "structure": {"cell": {"a": 6.063}, "sites": [["Ti", "4a", 0, 0, 0], ["Ru", "4c", 0.25, 0.25, 0.25], ["Os", "4d", 0.75, 0.75, 0.75], ["Ge", "4b", 0.5, 0.5, 0.5]], "relaxed_in": "r²SCAN", "starting_structure": "a calculated one from the Alexandria database"}, "values": {"band_gap_eV": 0.68, "gap_type": "indirect", "valence_top_at": "Γ", "conduction_bottom_at": "X", "least_direct_gap_eV": 1.27, "least_direct_gap_at": "Γ", "band_gap_with_spin_orbit_eV": 0.65, "least_direct_gap_with_spin_orbit_eV": 1.23}, "ground_state": {"method": "r²SCAN", "program": "our DFT code", "energy_above_hull_meV_per_atom": 0, "band_gap_eV": 0.05, "band_gap_with_spin_orbit_eV": 0.0, "magnetic_order": "none"}, "repeats": [{"of": "relaxation and ground state", "report": ["VASP relaxed TiRuOsGe again in r²SCAN, from our DFT code's structure but with its own starting spins, with VASP's own PAW files and energies of the elements. Our DFT code's values are in brackets.", "It has space group F-43m, with a = 6.063 Å (6.063 Å).", "Formation energy: −0.604 eV per atom (−0.600).", "Volume: 13.93 Å³ per atom (13.93).", "Gap in HSE06: 0.68 eV (0.68).", "Gap in r²SCAN: 0.06 eV (0.05).", "For the gap, VASP ran HSE06 on a coarse k-mesh. Its gap is corrected by the change in our DFT code's from that mesh to the ground state's, which is −0.01 eV."], "run_times": {"this_calculation": ["The learned potential PET-OMat, finite-difference Hessian to precondition DFT's relaxation, 2 runs (4 atoms): 8 to 10 s each on 4 vCPUs (AMD EPYC).", "Our DFT code, HSE06 single point with band energies (4 atoms, 4×4×4 k-mesh, bands at 2 k-points): 11 s on 16 vCPUs (AMD EPYC)."]}}], "run_times": {"this_property": ["Our DFT code, HSE06 single point with band energies (4 atoms, 7×7×7 k-mesh, bands at 2 k-points): 14 s on 16 vCPUs (AMD EPYC).", "Our DFT code, HSE06 single point (4 atoms, 4×4×4 k-mesh): 7 s on 16 vCPUs (Intel Xeon).", "Our DFT code, HSE06+SOC single point (4 atoms, 4×4×4 k-mesh): 10 s on 16 vCPUs (AMD EPYC).", "Together these used 8.3 vCPU-minutes."]}}